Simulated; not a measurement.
{"formula": "PdSn(BO3)2", "space_group": "P-1", "property": "band gap under pressure", "method": {"name": "r²SCAN, from cells of slightly less and more volume with the shape and atoms relaxed, at 0 K", "program": "dft", "known_error": "In our tests of r²SCAN on nine mostly stiff crystals without moments, the gap's dE/d ln V was on average 1.0 eV from the measured one and its dE/dP 7 meV per GPa, though a soft crystal's error per GPa can be many times that."}, "notes": ["The slopes leave out spin–orbit coupling, which can change them.", "The remaining notes are on the crystal's structure and ground state.", "In our tests on compounds of Rh, Ir, Pd, Pt or Au with oxygen or a halogen, the gap in r²SCAN was typically 30 to 50% narrower than HSE06's, which may itself be too wide."], "caution": "Some of these results are doubtful; see the notes after them.", "values": {"gap_slope_with_pressure_meV_per_GPa": null, "gap_slope_with_log_volume_eV": null, "least_direct_gap_slope_with_log_volume_eV": null, "hydrostatic_bulk_modulus_GPa": 121}, "structure": {"cell": {"a": 4.723, "b": 4.782, "c": 5.529, "alpha": 87.88, "beta": 69.9, "gamma": 64.75}, "sites": [["Pd", "1a", 0, 0, 0], ["Sn", "1g", 0, 0.5, 0.5], ["B", "2i", 0.4534, 0.8046, 0.2671], ["O", "2i", 0.2033, 0.0855, 0.2459], ["O", "2i", 0.2438, 0.2128, 0.736], ["O", "2i", 0.4099, 0.5434, 0.2913]], "relaxed_in": "r²SCAN", "starting_structure": "a calculated one from the Alexandria database"}, "ground_state": {"method": "r²SCAN", "program": "dft", "energy_above_hull_meV_per_atom": 86, "band_gap_eV": 1.37, "band_gap_with_spin_orbit_eV": 1.36, "magnetic_order": "none"}, "notes_on_the_results": {"notes": ["With 2% less and more volume (steps of 0.02 in ln V), and the shape and atoms relaxed, the pressure changes by +2.56 and −2.29 GPa, which is a bulk modulus of 121 GPa. Each 1% of volume changes a by 0.10%, b by 0.20% and c by 0.41%, and the angles too.", "The r²SCAN gap changes by −8 meV when squeezed and by −2 meV when stretched. Those make no single slope. The squeezed side alone gives a dE/d ln V of 0.40 eV and the stretched side −0.12, and neither counts as a result.", "The least direct gap changes by −7 meV when squeezed and by −3 meV when stretched. Those make no single slope. The squeezed side alone gives a dE/d ln V of 0.37 eV and the stretched side −0.15, and neither counts as a result."]}, "run_times": {"this_property": ["r²SCAN relaxation in a fixed cell, 9 runs (10 atoms, 384 k-points): from 9 s (1 step) to 24 s (5 steps) on 16 vCPUs (AMD EPYC), summing to 2.4 min.", "r²SCAN single point with band energies, 3 runs (10 atoms, bands at 127 k-points): from 9 s (100 k-points) to 9 s (90 k-points) on 4 vCPUs (AMD EPYC), summing to 27 s.", "Together these used 40 vCPU-minutes."]}}